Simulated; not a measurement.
{"formula": "Na6O(SO4)2", "space_group": "Fm-3m", "property": "Bader charges", "method": {"name": "r²SCAN, with Bader's analysis of the density", "program": "our DFT code", "known_error": "In our tests on over 100 crystals, our DFT code's and VASP's mean charges of an element differed by 0.01 e in the median, and by about 0.3 e at most, in perchlorates, where our DFT code's match a calculation with all the electrons."}, "notes": ["Sites are numbered by element in the order of the structure's list, and are given only where an element's atoms differ by 0.05 e or more.", "A Bader charge is not an oxidation state: in a salt it's usually smaller, and in an alloy it also counts how the atoms share the space.", "Our own script averages the atoms' charges, and gives any maximum of the density on a bond between two like atoms of a non-metal or metalloid to those atoms.", "The remaining notes are on the crystal's structure and ground state.", "The gap in r²SCAN is typically 20 to 30% too narrow, by our tests."], "values": {"mean_charges_e": {"Na": 0.88, "S": 4.07, "O": -1.49}, "charges_of_unlike_sites_e": {"O1": -1.62, "O2": -1.47}, "mean_basin_volumes_Å3": {"Na": 8.9, "S": 3.5, "O": 17.7}}, "structure": {"cell": {"a": 9.627}, "sites": [["Na", "24e", 0.2367, 0, 0], ["S", "8c", 0.25, 0.25, 0.25], ["O", "4a", 0, 0, 0], ["O", "32f", 0.3389, 0.3389, 0.3389]], "relaxed_in": "r²SCAN", "starting_structure": "a calculated one from the Materials Project"}, "ground_state": {"method": "r²SCAN", "program": "our DFT code", "energy_above_hull_meV_per_atom": 0, "magnetic_order": "none"}, "run_times": {"this_property": ["Our DFT code, r²SCAN single point with Bader charges (17 atoms, 6×6×6 k-mesh): 21 s on 4 vCPUs (AMD EPYC)."]}}